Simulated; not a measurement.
{"formula": "Zn2VO(PO4)2", "space_group": "I4cm", "property": "core-level shift in X-ray photoemission", "of": {"line": "Zn 2p", "reference": "zinc, in space group 194"}, "method": {"name": "r²SCAN without a U or spin–orbit coupling, with a core electron taken out of one atom in a supercell of 56 atoms, and the valence electrons relaxed (ΔSCF). Our own script subtracts the reference crystal's result", "program": "VASP 6.6.1, with our DFT code and pydefect 0.10.1 for a charged supercell's images", "known_error": "Our only tests on magnets were ten lines of Fe, Co, Ni, NiO, Co₃Sn₂S₂, CuBi₂O₄ and VN (to which r²SCAN gives moments), of which divalent Cu's lay 1.5 eV below the measured one, and the others from 0.7 below to 0.4 above, while in ionic oxides without moments most lines were about 1 eV too high."}, "notes": ["The hole leaves the supercell charged. The screening part includes a correction of +0.75 eV for its periodic images, with the electrons' permittivity of 2.9 to 3.1 that our DFT code gives in PBEsol+U.", "Counted from the valence band's top, as the known error's measurements of such crystals are too, a shift tells as much of that top as of the atom's charge. Counted from the Fermi level, as most spectra are, the line would lie higher by up to that top's real distance from the conduction band. The top is r²SCAN's, whose error differs between kinds of state, so a small shift between two crystals with unlike tops may be the functional's.", "A positive shift is a higher binding energy than the reference's. The initial-state part is from the level's depth in the ground state, and the screening part is positive where the hole is screened less well than in the reference. Satellites, vibrations and surfaces are left out.", "The level's depth is from the crystal's own cell, and the screening part from two runs of the supercell with the same settings, with the hole and without. There the hole's atom is a species of its own, and the others may have softer PAW files.", "The reference was calculated at its measured structure.", "The remaining notes are on the crystal's structure and ground state.", "r²SCAN+U can choose the wrong magnetic order, or give one to a crystal that really has none.", "A U can give moments to a compound with one d electron that really has none, as it does the metal SrVO₃, and VO₂, whose ions really pair."], "values": {"binding_energy_from_the_valence_band_top_eV": 1021.45, "binding_energy_shift_eV": -0.35, "initial_state_part_eV": -3.03, "screening_part_eV": 2.68, "counted_from": "the valence band's top", "reference_counted_from": "the Fermi level"}, "structure": {"cell": {"a": 8.91, "c": 9.07}, "sites": [["Zn", "8c", 0.1182, 0.6182, 0], ["V", "4a", 0, 0, 0.164], ["P", "8c", 0.1937, 0.6937, 0.6448], ["O", "4a", 0, 0, 0.3382], ["O", "8c", 0.105, 0.605, 0.5275], ["O", "8c", 0.1493, 0.6493, 0.797], ["O", "16d", 0.1354, 0.173, 0.6121]], "relaxed_in": "r²SCAN+U (U = 1 eV on V)", "starting_structure": "a measured one from the Crystallography Open Database"}, "ground_state": {"method": "r²SCAN+U", "program": "our DFT code", "energy_above_hull_meV_per_atom": 5, "magnetic_order": "antiferromagnetic"}, "notes_on_the_results": {"notes": ["The spins were started in the crystal's antiferromagnetic order, but without its U. The reference, zinc, is calculated with no moments allowed, so any shift includes what the moments themselves do."]}, "run_times": {"this_property": ["Our DFT code, PBEsol+U DFPT permittivity and Born charges with their ground state (28 atoms, 4×4×4 k-mesh, further k-points of its own for the field's response, spin-polarised): 60 s on 16 vCPUs (AMD EPYC).", "pydefect, image-charge correction: 2 s on 4 vCPUs (AMD EPYC).", "Its runs, timed or not, include those on its reference."]}}